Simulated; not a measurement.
{"formula": "ThC", "space_group": "Fm-3m", "property": "relaxed structure and ground state", "method": {"name": "AM05", "program": "VASP 6.6.1", "in_general": "The crystal is relaxed with density functional theory in VASP, a plane-wave PAW code, using AM05, a GGA functional, with spin. DFT starts from a learned potential's guess (PET-MAD or PET-OMat) where that lies near the starting structure, and from the starting structure too where the guess goes far. A few collinear magnetic orders are tried wherever a moment survives, and the relaxation keeps the starting symmetry unless such an order lowers it. All this is at 0 K, for perfectly ordered crystals, without zero-point energy, spin–orbit coupling, a Hubbard U or long-range dispersion forces. VASP gives the energies, forces and stresses, and our own optimiser moves the atoms and the cell, with the stress corrected for the finite cutoff."}, "notes": ["Thorium has no stable isotope, so this crystal is radioactive."], "values": {"volume_Å3_per_atom": 18.54, "density_g_per_cm3": 10.93, "band_gap_eV": 0.0, "magnetic_order": "none"}, "structure": {"cell": {"a": 5.293}, "sites": [["Th", "4a", 0, 0, 0], ["C", "4b", 0.5, 0.5, 0.5]], "relaxed_in": "AM05", "starting_structure": "a calculated one from the Materials Project", "before_relaxation": {"space_group": "Fm-3m", "cell": {"a": 5.363}, "sites": [["Th", "4a", 0, 0, 0], ["C", "4b", 0.5, 0.5, 0.5]]}}, "notes_on_the_results": {"notes": ["Relaxed ThC: space group Fm-3m, 2 atoms in the primitive cell, 18.54 Å³ per atom, 10.93 g/cm³", "Neighbours: Th has 6 C at 2.65 Å and 12 Th at 3.74 Å [ThC₆ octahedron]. C has 6 Th at 2.65 Å.", "Elemental C couldn't be calculated in AM05, so there is no formation energy.", "Magnetism: no moments. No lower state came from starting with parallel spins.", "Band gap (AM05): none, so it is a metal. The density of states at the Fermi level, averaged over about 0.1 eV, is 0.53 per eV per atom."]}, "run_times": {"this_calculation": ["VASP, AM05 single point, 3 runs (2 atoms, light settings): from 8 s (10×10×10 k-mesh) to 13 s (10×10×10 k-mesh, spin-polarised) on 16 vCPUs (Intel Xeon), summing to 32 s.", "The learned potential PET-OMat, finite-difference Hessian to precondition DFT's relaxation, 2 runs (2 atoms): 8 to 11 s each on 4 vCPUs (AMD EPYC).", "VASP, AM05 relaxation, 2 runs (2 atoms, 3 steps): 25 s (11×11×11 k-mesh) and 36 s (14×14×14 k-mesh) on 16 vCPUs.", "VASP, AM05 single point with band energies (2 atoms, 11×11×11 k-mesh, bands at 108 k-points): 17 s on 16 vCPUs (AMD EPYC).", "Together these used 31 vCPU-minutes."]}}